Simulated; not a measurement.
{"formula": "PbTiO3", "space_group": "P4mm", "property": "relaxed structure and ground state", "method": {"name": "r²SCAN+rVV10", "program": "dft", "spin_orbit_shift_from": {"band gap": "r²SCAN+rVV10+SOC", "formation energy": "r²SCAN+rVV10+SOC"}, "in_general": "The crystal is relaxed with density functional theory in a plane-wave PAW code, using r²SCAN+rVV10, with spin. That is r²SCAN, a meta-GGA functional, with the nonlocal rVV10 term for dispersion forces. DFT starts from a learned potential's guess (PET-MAD or PET-OMat) where that lies near the starting structure, and from the starting structure too where the guess goes far. A few collinear magnetic orders are tried wherever a moment survives, and the relaxation keeps the starting symmetry unless such an order lowers it. All this is at 0 K, for perfectly ordered crystals, without zero-point energy, spin–orbit coupling or a Hubbard U."}, "values": {"volume_Å3_per_atom": 12.64, "density_g_per_cm3": 7.96, "formation_energy_eV_per_atom": -2.602, "cohesive_energy_eV_per_atom": 5.91, "band_gap_eV": 2.04, "least_direct_gap_eV": 2.6, "formation_energy_with_spin_orbit_eV_per_atom": -2.537, "band_gap_with_spin_orbit_eV": 2.02, "magnetic_order": "none"}, "structure": {"cell": {"a": 3.876, "c": 4.209}, "sites": [["Pb", "1a", 0, 0, 0], ["Ti", "1b", 0.5, 0.5, 0.4612], ["O", "1b", 0.5, 0.5, 0.8805], ["O", "2c", 0.5, 0, 0.3762]], "relaxed_in": "r²SCAN+rVV10", "starting_structure": "a measured one from the Crystallography Open Database", "before_relaxation": {"space_group": "P4mm", "cell": {"a": 3.899, "c": 4.15}, "sites": [["Pb", "1a", 0, 0, 0], ["Ti", "1b", 0.5, 0.5, 0.4618], ["O", "1b", 0.5, 0.5, 0.887], ["O", "2c", 0.5, 0, 0.385]]}}, "measured": ["Measured at 298 K: a = 3.899 Å and c = 4.150 Å (Yoshiasa et al., Acta Crystallographica B, 2016; COD 2107521). The relaxed volume is 0.2% larger. In the measured cell, the relaxed fractional coordinates put every atom within 0.03 Å of its measured place."], "notes_on_the_results": {"notes": ["Relaxed PbTiO₃: space group P4mm, 5 atoms in the primitive cell, 12.64 Å³ per atom, 7.96 g/cm³", "Neighbours: Pb has 8 O (4 at 2.50 and 4 at 2.79 Å) [4 more O at 3.26 Å]. Ti has 6 O (1 at 1.76, 4 at 1.97 and 1 at 2.44 Å) [TiO₆ octahedron, uneven bonds, angles 80 to 100°]. O1 has 2 Ti at 1.76 and 2.44 Å (180° apart) and 4 Pb at 2.79 Å. O2 has 2 Ti at 1.97 Å (159° apart) and 2 Pb at 2.50 Å. The shortest Pb–Ti distance is 3.36 Å, Pb–Pb 3.88 Å and Ti–Ti 3.88 Å.", "Formation energy: −2.602 eV per atom, from fcc Pb (space group Fm-3m), ω-Ti (space group P6/mmm, lower in r²SCAN+rVV10 than its usual form) and O₂ molecules.", "Magnetism: no moments survive from a start with parallel spins.", "Band gap (r²SCAN+rVV10): 2.04 eV, indirect, from X to Z. The least direct gap is 2.60 eV, at Z.", "Band gap in r²SCAN+rVV10, with spin–orbit coupling: 2.02 eV, against 2.04 eV without it. With it the least direct gap is 2.58 eV.", "In r²SCAN+rVV10 the coupling raises the formation energy by 0.065 eV per atom, to −2.537."]}, "run_times": {"this_calculation": ["r²SCAN+rVV10 single point, 3 runs (5 atoms): from 4 s (5×5×5 k-mesh) to 8 s (150 k-points, spin-polarised) on 4 vCPUs, summing to 19 s.", "r²SCAN+rVV10 relaxation (5 atoms, 150 k-points, 7 steps): 9 s on 4 vCPUs (AMD EPYC).", "r²SCAN+rVV10 single point with band energies, 2 runs (5 atoms, 150 k-points): 6 s (bands at 37 k-points) and 9 s (bands at 109 k-points) on 4 vCPUs (Intel Xeon).", "r²SCAN+rVV10+SOC single point with band energies (5 atoms, 5×5×5 k-mesh, bands at 11 k-points): 7 s on 4 vCPUs (AMD EPYC).", "Together these used 3.3 vCPU-minutes."]}}